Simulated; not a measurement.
{"formula": "Cs3KAu2As2", "space_group": "Pm", "property": "refractive index and optical absorption", "method": {"name": "r²SCAN+rVV10 by independent particles, moved to HSE06's gap, without excitons, local fields, phonons or spin–orbit coupling", "program": "dft", "known_error": "In our tests on 54 crystals with direct gaps over 1.2 eV, it missed the refractive index measured below the gap by 3% on average, while Abbe numbers were about a quarter too high, and absorption near the edge was often only half the measured."}, "notes": ["If p, d or f levels of Au form a band edge, spin–orbit coupling mixes them, which can brighten a weak or forbidden transition, though not one that parity forbids, and can shrink the spread between polarisations.", "The onsets share the error of HSE06's gap. In our tests on 150 semiconductors to which it gave 1 to 4 eV, HSE06 missed the measured gap by 0.3 eV on average, and was up to about 1 eV too narrow in ionic ones."], "caution": "Some of these results are doubtful; see the notes after them.", "structure": {"cell": {"a": 6.416, "b": 6.513, "c": 6.89, "beta": 108.83}, "sites": [["Cs", "1a", 0, 0, 0], ["Cs", "1a", 0.3582, 0, 0.6701], ["Cs", "1b", 0.082, 0.5, 0.3337], ["K", "1b", 0.732, 0.5, 0.6516], ["Au", "2c", 0.5403, 0.2486, 0.1758], ["As", "1a", 0.7748, 0, 0.4285], ["As", "1b", 0.3318, 0.5, 0.9102]], "relaxed_in": "r²SCAN+rVV10", "starting_structure": "a calculated one from the Open Quantum Materials Database"}, "values": {"refractive_index_at_long_wavelengths": 2.64, "electronic_permittivity": 6.99, "refractive_index_at_589_nm": 3.32, "refractive_index_at_589_nm_by_polarisation": {"at 27° from a": 2.63, "at 46° from c": 3.56, "along b": 3.68}, "birefringence_at_long_wavelengths": 0.46, "birefringence_at_589_nm": 1.049, "abbe_number": null, "onset_of_direct_absorption_at_1_per_μm_eV": 1.59, "onset_above_band_gap_eV": 0.21, "onset_of_direct_absorption_at_10_per_μm_eV": 2.27, "direct_absorption_at_589_nm_per_μm": 3.9, "efficiency_of_an_ideal_solar_cell_0.5_μm_thick_by_direct_absorption_percent": 25.2}, "ground_state": {"method": "r²SCAN+rVV10", "program": "dft", "energy_above_hull_meV_per_atom": 14, "magnetic_order": "none"}, "notes_on_the_results": {"notes": ["Every transition is moved up by 0.33 eV, which makes the least direct gap 1.45 eV, as in HSE06. The band gap in HSE06 is 1.38 eV, and without phonons nothing is absorbed between the two.", "The transition across r²SCAN+rVV10's least direct gap, at Γ, is weak: its Kane energy 2|p|²/m is 0.27 eV, as a mean over polarisations. The first transition at that point whose mean Kane energy is 1 eV or more lies 1.20 eV higher.", "Some polarisation reaches 1 per μm at 1.50 eV, and at 1.87 eV all of them do, a spread of 0.36 eV. The first polarisation lies at 25° from a and the last along b, 90° apart.", "Up to 8 eV, the mean ε₂, smoothed by 0.1 eV, has a peak of 11 at 3.4 eV.", "Light of 589 nm lies above the direct gap, so the index there is the real part of a complex one, which we haven't tested and which can change fast with the wavelength. The mean index rises by 0.2762 from 656 to 486 nm, for an Abbe number of 8.4, which doesn't count, since the crystal absorbs at or near those wavelengths.", "Sunlight (AM1.5G) offers 33.5 mA/cm² above the band gap of 1.38 eV, of which a film 500 nm thick on a mirror, with no reflection at its front, absorbs 25.3 by direct transitions. With only the radiative loss of a perfect absorber with that gap, a film's efficiency would be 25.2%.", "Spin–orbit coupling, which is left out, narrows the least direct gap by 0.05 eV, and may move the onsets by as much.", "The remaining notes are on the crystal's structure and ground state.", "At its size, the gap in r²SCAN+rVV10 is typically 20 to 40% too narrow, by our tests, and can be under half the real one."]}, "run_times": {"this_property": ["HSE06 single point with band energies (8 atoms, 60 k-points, bands at 5 k-points): 33 s on 16 vCPUs (Intel Xeon).", "r²SCAN+rVV10 single point with independent-particle optics (8 atoms, 72 k-points, 36-point k-mesh for the optics, 100 bands, k·p interpolation between the k-points): 67 s on 4 vCPUs (Intel Xeon).", "r²SCAN+rVV10 single point with independent-particle optics (8 atoms, 72 k-points, 1 k-point for the optics, 14 empty bands): 54 s on 4 vCPUs (Intel Xeon).", "Together these used 17 vCPU-minutes."]}}